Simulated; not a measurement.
{"material": "amorphous Mg₀.₇Al₀.₃O₁.₁₅ on monolayer MoS₂", "family": "amorphous insulators on monolayer channels", "design": {"channel": "MoS2", "host": "Mg", "guest": "Al", "share": 0.3, "nitrogen": 0}, "what": "one periodic stack of amorphous Mg₀.₇Al₀.₃O₁.₁₅ and monolayer MoS₂, with two interfaces", "formula": "Al20Mg46Mo12H8O80S24", "method": "A stack is periodic, with one perfect trigonal prismatic sheet of 12 formula units between the two faces of a film of the insulator. The film was melted and quenched alone by the learned potential PET-MAD, with every mass set to 25 u, and four hydrogens on each face, which extra anions balance (two H₂O in an oxide). Restraints kept it within 21 Å, the anions apart, and each hydrogen on an anion near its face. That potential, with D3's dispersion, laid the sheet on the film and set the stack's height. Then r²SCAN+rVV10 relaxed its atoms for up to about eight steps at Γ, and r²SCAN at one other k-point lined up the sheet and the film's middle by the potentials at their atoms. The insulator's edges are medians over 6 cells of the glass alone, which PET-MAD quenched and r²SCAN relaxed. They are from PBE0 with 1/ε∞ of exact exchange, in one snapshot of PET-MAD's zero-point and 300 K vibrations. The sheet is cut from the 2H crystal, as r²SCAN+rVV10 relaxes that. Its edges are the free sheet's in HSE06, each moved as spin–orbit coupling moves r²SCAN's. The code is our DFT code, but for the crystal, the spin–orbit shifts and the glass's ε∞, which are VASP's.", "check_against_measurements": {"summary": "This method failed its check, against 20 barriers for holes by photoemission on MoS₂ and WS₂ of one or more layers. A change of insulator was 1.31 eV off (root mean square), where 0.5 was allowed and predicting no change gives 1.28. The values were 1.0 eV off, and the worst, one each of TiO₂ and ZnO, 2.5 eV. Three changes of channel on silica were 0.95 eV off, against 0.57. Six conduction edges by internal photoemission were from 0.4 eV too low to 1.4 eV too high. These figures are from before hydrogen was tethered to the anions in the melt. The channel's gap, which the barrier for electrons subtracts, is unchecked, as are the density, the permittivity and the bonds.", "properties": {}}, "caveats": ["The barriers rest on the dipoles of the film's faces, which the potential and the assumed amount of hydrogen set, and the standard errors leave that out. The potential feels no long-range field, and nothing keeps a film unpolarised. So a stack's barriers are for the film's middle, between faces whose own can differ by 2 eV. An insulator that is grown on a sheet may meet it quite differently, and its screening of the sheet's gap isn't included.", "A stack has a gap if r²SCAN gives it over 0.3 eV at its one k-point. The others are averaged in, and the mean is unsound if they are the majority.", "By our own rule, a cell is partly crystallised if its cations' strongest Bragg peak is over half a perfect crystal's. Glassy ones have 0.15 to 0.4 of it, and some lie between.", "The hybrid's gaps of these glasses can miss those of real films by about 2 eV either way. Silica's is 9.9 eV against a measured 8.9 (Afanas'ev and Stesmans, 2000).", "The quick quench leaves defects in some films, such as molecules of water, or silicon with under four anions."], "this_stack": {"electron_barrier_ev": 2.985, "hole_barrier_ev": 1.074, "r2scan_gap_at_one_k_point_ev": 1.436}, "mean_of_all_stacks": {"electron_barrier_ev": 3.014, "hole_barrier_ev": 1.044, "percent_with_a_gap": 100.0}, "partly_crystallised": false, "strongest_bragg_peak_of_the_cations": 0.249, "closest_pair_across_without_hydrogen": {"atoms": "S–O", "angstrom": 2.89}, "hydrogens_on_no_anion": 0, "oxygens_with_two_or_more_hydrogens": 0, "quench_ps": 15.3, "structure_from_learned_potential": {"lattice_angstrom": [[11.0, 0.0, 0.0], [-5.5, 9.526, 0.0], [0.0, 0.0, 26.301]], "sites_fractional": [["Mo", 0.1688, 0.6688, 0.0569], ["S", 0.836, 0.3352, 0.9976], ["S", 0.8378, 0.3384, 0.1155], ["Mo", 0.3356, 0.0019, 0.0571], ["S", 0.0033, 0.6693, 0.9976], ["S", 0.002, 0.6683, 0.116], ["Mo", 0.1684, 0.1671, 0.0565], ["S", 0.8365, 0.836, 0.9982], ["S", 0.8362, 0.834, 0.1164], ["Mo", 0.3353, 0.5006, 0.0566], ["S", 0.0019, 0.1675, 0.998], ["S", 0.0043, 0.1702, 0.1164], ["Mo", 0.5021, 0.8348, 0.0575], ["S", 0.1689, 0.502, 0.9976], ["S", 0.1688, 0.5022, 0.1156], ["Mo", 0.5034, 0.3348, 0.056], ["S", 0.1693, 0.0008, 0.9977], ["S", 0.169, 0.0018, 0.116], ["Mo", 0.67, 0.6682, 0.0568], ["S", 0.3353, 0.3341, 0.9972], ["S", 0.3368, 0.3329, 0.1144], ["Mo", 0.8382, 0.0022, 0.058], ["S", 0.5024, 0.6678, 0.9982], ["S", 0.5026, 0.6673, 0.1161], ["Mo", 0.6698, 0.1703, 0.0574], ["S", 0.3361, 0.8358, 0.9984], ["S", 0.3351, 0.8353, 0.1164], ["Mo", 0.8363, 0.5025, 0.0564], ["S", 0.5026, 0.1672, 0.9976], ["S", 0.5023, 0.1697, 0.116], ["Mo", 0.0028, 0.8348, 0.0571], ["S", 0.6698, 0.5024, 0.9972], ["S", 0.6692, 0.5014, 0.1153], ["Mo", 0.0025, 0.3349, 0.0567], ["S", 0.6724, 0.0037, 0.0], ["S", 0.67, 0.0026, 0.1167], ["Mg", 0.7083, 0.9286, 0.4652], ["Mg", 0.6237, 0.1546, 0.7936], ["O", 0.392, 0.5294, 0.5694], ["Al", 0.9624, 0.9333, 0.4533], ["O", 0.2816, 0.5212, 0.3105], ["Mg", 0.6509, 0.6498, 0.788], ["O", 0.223, 0.1049, 0.5917], ["O", 0.4915, 0.3569, 0.59], ["O", 0.0081, 0.6352, 0.3646], ["O", 0.7535, 0.3657, 0.7716], ["Al", 0.4705, 0.2596, 0.6443], ["Al", 0.1088, 0.7037, 0.5399], ["O", 0.9036, 0.3305, 0.5285], ["Mg", 0.3654, 0.4043, 0.7253], ["Al", 0.649, 0.7652, 0.6848], ["O", 0.5223, 0.5324, 0.3034], ["Mg", 0.1229, 0.4328, 0.5352], ["Mg", 0.9396, 0.7674, 0.3639], ["Mg", 0.3424, 0.6699, 0.5915], ["O", 0.4218, 0.1007, 0.4], ["O", 0.5546, 0.4962, 0.4853], ["Al", 0.5905, 0.3411, 0.744], ["O", 0.4545, 0.0894, 0.6432], ["Mg", 0.1014, 0.3946, 0.3369], ["Mg", 0.067, 0.2416, 0.4353], ["Mg", 0.8176, 0.6785, 0.5314], ["Mg", 0.6586, 0.8714, 0.5773], ["O", 0.0934, 0.6174, 0.7948], ["Mg", 0.9929, 0.5855, 0.2927], ["O", 0.6325, 0.3891, 0.679], ["Al", 0.0679, 0.1923, 0.76], ["O", 0.6688, 0.9106, 0.6508], ["O", 0.5445, 0.6075, 0.8532], ["Mg", 0.8782, 0.3103, 0.7327], ["O", 0.7663, 0.4729, 0.5455], ["O", 0.4744, 0.162, 0.7508], ["Al", 0.7551, 0.985, 0.768], ["Mg", 0.4308, 0.0209, 0.569], ["O", 0.9942, 0.6197, 0.4858], ["O", 0.5345, 0.4513, 0.768], ["Mg", 0.3352, 0.118, 0.815], ["O", 0.6543, 0.806, 0.7499], ["Mg", 0.5535, 0.5466, 0.6182], ["Mg", 0.3667, 0.3623, 0.4457], ["O", 0.066, 0.2129, 0.6908], ["O", 0.0675, 0.4104, 0.4077], ["O", 0.5263, 0.8488, 0.9052], ["Al", 0.5081, 0.942, 0.8536], ["Mg", 0.152, 0.479, 0.8042], ["Al", 0.6689, 0.5193, 0.3209], ["Mg", 0.587, 0.1659, 0.4481], ["O", 0.3262, 0.2615, 0.6734], ["O", 0.8043, 0.7861, 0.4701], ["Al", 0.1504, 0.1246, 0.3394], ["Mg", 0.9041, 0.4325, 0.3856], ["O", 0.0628, 0.0367, 0.5057], ["O", 0.9303, 0.0133, 0.7677], ["O", 0.2954, 0.7497, 0.4273], ["O", 0.2966, 0.4428, 0.2188], ["O", 0.2503, 0.8985, 0.5291], ["O", 0.4855, 0.6106, 0.6769], ["Mg", 0.3622, 0.668, 0.7154], ["O", 0.4214, 0.5373, 0.4035], ["Mg", 0.2621, 0.075, 0.4416], ["O", 0.483, 0.0825, 0.848], ["Mg", 0.3465, 0.3761, 0.2791], ["Al", 0.1419, 0.9695, 0.5477], ["O", 0.5961, 0.1692, 0.5277], ["O", 0.2337, 0.6421, 0.5265], ["O", 0.1389, 0.6401, 0.2418], ["O", 0.2373, 0.2391, 0.7797], ["Al", 0.8563, 0.4442, 0.4951], ["O", 0.7719, 0.2331, 0.2282], ["O", 0.7637, 0.7133, 0.6621], ["O", 0.9567, 0.4136, 0.6704], ["O", 0.7627, 0.355, 0.4409], ["O", 0.0103, 0.9511, 0.3354], ["O", 0.3204, 0.525, 0.7669], ["Mg", 0.6073, 0.0525, 0.662], ["O", 0.4763, 0.8671, 0.5705], ["Mg", 0.0133, 0.8822, 0.7548], ["O", 0.8969, 0.0383, 0.4237], ["O", 0.6671, 0.0107, 0.8179], ["Mg", 0.3113, 0.9952, 0.7112], ["Mg", 0.1188, 0.3816, 0.6499], ["O", 0.6657, 0.6961, 0.5665], ["Mg", 0.8522, 0.3989, 0.6018], ["O", 0.1228, 0.9725, 0.6895], ["Mg", 0.875, 0.0121, 0.3475], ["O", 0.7633, 0.1824, 0.6137], ["Al", 0.5236, 0.6093, 0.5232], ["Al", 0.5668, 0.9222, 0.2964], ["Mg", 0.3022, 0.6145, 0.2439], ["O", 0.3704, 0.2202, 0.4935], ["O", 0.0035, 0.3013, 0.7813], ["O", 0.5724, 0.9844, 0.4464], ["O", 0.9937, 0.685, 0.6814], ["O", 0.2152, 0.3773, 0.4836], ["Al", 0.2416, 0.7896, 0.7873], ["O", 0.7478, 0.1074, 0.7221], ["Mg", 0.5638, 0.3419, 0.5248], ["O", 0.3329, 0.828, 0.7278], ["O", 0.8043, 0.547, 0.2785], ["Mg", 0.3706, 0.4065, 0.8251], ["O", 0.5095, 0.7921, 0.3448], ["Mg", 0.4429, 0.9077, 0.3877], ["Mg", 0.4102, 0.8189, 0.4921], ["O", 0.2309, 0.5943, 0.6562], ["O", 0.38, 0.2669, 0.8662], ["Mg", 0.7446, 0.3472, 0.2765], ["O", 0.7489, 0.0173, 0.2993], ["O", 0.4875, 0.0206, 0.3165], ["Mg", 0.7978, 0.5876, 0.6995], ["Al", 0.1465, 0.12, 0.6529], ["O", 0.0067, 0.7976, 0.5665], ["Mg", 0.8623, 0.0873, 0.6601], ["O", 0.3595, 0.7858, 0.8324], ["O", 0.5366, 0.7381, 0.482], ["O", 0.0808, 0.887, 0.4271], ["Mg", 0.9654, 0.8298, 0.6404], ["Mg", 0.9016, 0.5576, 0.7948], ["Al", 0.4453, 0.6097, 0.3423], ["Mg", 0.8887, 0.1982, 0.2744], ["O", 0.3159, 0.1888, 0.3086], ["Mg", 0.6305, 0.6389, 0.4307], ["O", 0.7858, 0.0305, 0.5325], ["Mg", 0.261, 0.5541, 0.4377], ["Al", 0.4537, 0.1584, 0.3353], ["O", 0.6039, 0.3279, 0.3266], ["O", 0.737, 0.6401, 0.3715], ["O", 0.1152, 0.296, 0.5851], ["O", 0.0503, 0.2041, 0.316], ["Mg", 0.2985, 0.3049, 0.5544], ["O", 0.1956, 0.9235, 0.7874], ["Al", 0.0705, 0.596, 0.6565], ["O", 0.2486, 0.4723, 0.8683], ["O", 0.9632, 0.0112, 0.6226], ["O", 0.0377, 0.5768, 0.5905], ["O", 0.4807, 0.8092, 0.2421], ["Mg", 0.1117, 0.7253, 0.4263], ["Mg", 0.9838, 0.1067, 0.5583], ["O", 0.2029, 0.195, 0.4025], ["Mg", 0.4058, 0.6661, 0.8732], ["Al", 0.7491, 0.1655, 0.5463], ["O", 0.8397, 0.6804, 0.7707], ["O", 0.921, 0.3761, 0.312], ["H", 0.1212, 0.6751, 0.2109], ["H", 0.5253, 0.8392, 0.2095], ["H", 0.7303, 0.1933, 0.1961], ["H", 0.3019, 0.4175, 0.1844], ["H", 0.4432, 0.2666, 0.8911], ["H", 0.5846, 0.5912, 0.8832], ["H", 0.6063, 0.8865, 0.9272], ["H", 0.2024, 0.4139, 0.8972]]}, "structure_after_r2scan": {"lattice_angstrom": [[11.0, 0.0, 0.0], [-5.5, 9.526, 0.0], [0.0, 0.0, 26.301]], "sites_fractional": [["Mo", 0.2056, 0.6969, 0.0519], ["S", 0.8723, 0.3627, 0.9925], ["S", 0.8726, 0.3635, 0.1114], ["Mo", 0.3723, 0.0296, 0.0518], ["S", 0.0391, 0.6965, 0.9925], ["S", 0.039, 0.6964, 0.1114], ["Mo", 0.2051, 0.1954, 0.0518], ["S", 0.8712, 0.8623, 0.9931], ["S", 0.8731, 0.8632, 0.1118], ["Mo", 0.3718, 0.5287, 0.0528], ["S", 0.0384, 0.1958, 0.9926], ["S", 0.0391, 0.1963, 0.1116], ["Mo", 0.5384, 0.8622, 0.0524], ["S", 0.2059, 0.5295, 0.9931], ["S", 0.2045, 0.5303, 0.1115], ["Mo", 0.5395, 0.3626, 0.0519], ["S", 0.2055, 0.0293, 0.9923], ["S", 0.2056, 0.0293, 0.1113], ["Mo", 0.7057, 0.6956, 0.053], ["S", 0.3721, 0.3631, 0.9927], ["S", 0.3725, 0.3607, 0.1108], ["Mo", 0.8722, 0.0295, 0.0524], ["S", 0.5387, 0.694, 0.9942], ["S", 0.5385, 0.6957, 0.1123], ["Mo", 0.7059, 0.1965, 0.0521], ["S", 0.3729, 0.8631, 0.9926], ["S", 0.3717, 0.8631, 0.1115], ["Mo", 0.8726, 0.5295, 0.0519], ["S", 0.5393, 0.1962, 0.9924], ["S", 0.5389, 0.196, 0.1114], ["Mo", 0.039, 0.8629, 0.052], ["S", 0.7058, 0.5301, 0.9927], ["S", 0.706, 0.5283, 0.1118], ["Mo", 0.0385, 0.3626, 0.0522], ["S", 0.7052, 0.029, 0.993], ["S", 0.7054, 0.0295, 0.1117], ["Mg", 0.6958, 0.9214, 0.4664], ["Mg", 0.6288, 0.159, 0.8013], ["O", 0.3786, 0.5226, 0.5709], ["Al", 0.9502, 0.9252, 0.4549], ["O", 0.2706, 0.5133, 0.3109], ["Mg", 0.6506, 0.6399, 0.7896], ["O", 0.215, 0.0968, 0.5931], ["O", 0.4801, 0.3494, 0.5915], ["O", 0.9941, 0.6273, 0.3655], ["O", 0.7477, 0.3609, 0.7735], ["Al", 0.4606, 0.2548, 0.6463], ["Al", 0.0979, 0.6959, 0.5398], ["O", 0.8906, 0.3225, 0.5295], ["Mg", 0.3627, 0.4097, 0.7294], ["Al", 0.6414, 0.7562, 0.6879], ["O", 0.5111, 0.5273, 0.3024], ["Mg", 0.111, 0.4231, 0.5349], ["Mg", 0.9271, 0.7612, 0.3654], ["Mg", 0.3252, 0.6619, 0.5911], ["O", 0.4095, 0.0908, 0.3985], ["O", 0.5425, 0.4901, 0.4869], ["Al", 0.5808, 0.3309, 0.7469], ["O", 0.4445, 0.0844, 0.6468], ["Mg", 0.0906, 0.3879, 0.3382], ["Mg", 0.0574, 0.2342, 0.4358], ["Mg", 0.8043, 0.6717, 0.5334], ["Mg", 0.6435, 0.8628, 0.5793], ["O", 0.0918, 0.6112, 0.7968], ["Mg", 0.9823, 0.5803, 0.2936], ["O", 0.6216, 0.3785, 0.6821], ["Al", 0.0583, 0.1904, 0.7601], ["O", 0.6551, 0.8983, 0.6533], ["O", 0.5455, 0.5922, 0.8542], ["Mg", 0.8656, 0.3023, 0.7316], ["O", 0.7565, 0.467, 0.5468], ["O", 0.4699, 0.1524, 0.7587], ["Al", 0.7502, 0.9799, 0.7696], ["Mg", 0.4174, 0.0151, 0.5714], ["O", 0.9829, 0.611, 0.486], ["O", 0.5263, 0.4409, 0.7718], ["Mg", 0.3393, 0.0968, 0.8224], ["O", 0.6509, 0.7993, 0.7533], ["Mg", 0.5354, 0.5379, 0.6196], ["Mg", 0.3575, 0.3556, 0.4461], ["O", 0.0554, 0.2055, 0.6911], ["O", 0.0554, 0.4029, 0.4088], ["O", 0.532, 0.8238, 0.8993], ["Al", 0.5107, 0.9401, 0.858], ["Mg", 0.1461, 0.4677, 0.8055], ["Al", 0.6577, 0.5145, 0.3205], ["Mg", 0.571, 0.1586, 0.4498], ["O", 0.3182, 0.2573, 0.6767], ["O", 0.7918, 0.7787, 0.4712], ["Al", 0.1383, 0.1161, 0.3389], ["Mg", 0.8918, 0.425, 0.3872], ["O", 0.0511, 0.0284, 0.5072], ["O", 0.9262, 0.011, 0.7703], ["O", 0.285, 0.7442, 0.427], ["O", 0.2869, 0.4376, 0.2181], ["O", 0.2385, 0.8898, 0.5297], ["O", 0.4768, 0.5997, 0.6819], ["Mg", 0.3567, 0.6693, 0.716], ["O", 0.4108, 0.5305, 0.4038], ["Mg", 0.2509, 0.0675, 0.4408], ["O", 0.497, 0.0889, 0.8594], ["Mg", 0.3329, 0.3688, 0.2801], ["Al", 0.1306, 0.961, 0.5491], ["O", 0.5839, 0.1615, 0.5296], ["O", 0.2222, 0.6331, 0.5244], ["O", 0.1366, 0.6447, 0.2445], ["O", 0.2295, 0.2595, 0.7808], ["Al", 0.844, 0.4369, 0.496], ["O", 0.7669, 0.2322, 0.2259], ["O", 0.7564, 0.7061, 0.665], ["O", 0.946, 0.4063, 0.6701], ["O", 0.7486, 0.3478, 0.4419], ["O", 0.9979, 0.9428, 0.3342], ["O", 0.3368, 0.5537, 0.7764], ["Mg", 0.5958, 0.0429, 0.6639], ["O", 0.4618, 0.8602, 0.5729], ["Mg", 0.0067, 0.8783, 0.7572], ["O", 0.8866, 0.0303, 0.424], ["O", 0.6675, 0.0092, 0.8207], ["Mg", 0.3047, 0.9941, 0.7133], ["Mg", 0.1079, 0.3724, 0.6495], ["O", 0.6521, 0.6885, 0.5686], ["Mg", 0.8446, 0.3921, 0.6018], ["O", 0.1149, 0.9681, 0.6922], ["Mg", 0.8614, 0.0011, 0.3476], ["O", 0.7522, 0.1721, 0.6151], ["Al", 0.5108, 0.6029, 0.5246], ["Al", 0.5552, 0.9147, 0.2964], ["Mg", 0.2935, 0.6087, 0.2456], ["O", 0.3635, 0.2119, 0.4924], ["O", 0.9926, 0.2992, 0.7803], ["O", 0.5613, 0.9789, 0.4469], ["O", 0.9875, 0.6784, 0.6828], ["O", 0.2057, 0.3683, 0.4841], ["Al", 0.2331, 0.7853, 0.7877], ["O", 0.7407, 0.0985, 0.7231], ["Mg", 0.5536, 0.336, 0.5262], ["O", 0.3223, 0.8244, 0.7281], ["O", 0.7933, 0.5414, 0.2779], ["Mg", 0.3676, 0.3901, 0.8314], ["O", 0.4981, 0.7856, 0.3447], ["Mg", 0.4321, 0.902, 0.3883], ["Mg", 0.3982, 0.8142, 0.4926], ["O", 0.222, 0.5846, 0.6584], ["O", 0.3593, 0.2403, 0.8717], ["Mg", 0.7336, 0.3415, 0.2762], ["O", 0.7377, 0.01, 0.2982], ["O", 0.4771, 0.0154, 0.3135], ["Mg", 0.7914, 0.5786, 0.7007], ["Al", 0.1386, 0.1137, 0.6544], ["O", 0.9955, 0.7889, 0.5676], ["Mg", 0.851, 0.0772, 0.6609], ["O", 0.356, 0.8014, 0.8335], ["O", 0.523, 0.7312, 0.4834], ["O", 0.0679, 0.8798, 0.4273], ["Mg", 0.9574, 0.8229, 0.6423], ["Mg", 0.8998, 0.551, 0.7958], ["Al", 0.435, 0.6029, 0.3429], ["Mg", 0.8781, 0.1934, 0.2754], ["O", 0.3029, 0.1794, 0.3075], ["Mg", 0.6193, 0.6322, 0.4318], ["O", 0.7722, 0.0214, 0.5338], ["Mg", 0.2518, 0.5497, 0.4403], ["Al", 0.4421, 0.1514, 0.3344], ["O", 0.5911, 0.322, 0.3256], ["O", 0.7234, 0.6356, 0.3711], ["O", 0.1033, 0.2865, 0.5851], ["O", 0.0404, 0.1984, 0.3154], ["Mg", 0.2864, 0.2954, 0.5544], ["O", 0.1884, 0.9195, 0.7907], ["Al", 0.0623, 0.5887, 0.6576], ["O", 0.2499, 0.4705, 0.8687], ["O", 0.9545, 0.0033, 0.624], ["O", 0.0341, 0.5715, 0.5913], ["O", 0.4732, 0.8019, 0.2406], ["Mg", 0.1008, 0.7186, 0.4267], ["Mg", 0.9696, 0.0964, 0.5596], ["O", 0.192, 0.1878, 0.4016], ["Mg", 0.4068, 0.6588, 0.8461], ["Al", 0.7363, 0.157, 0.5476], ["O", 0.8379, 0.674, 0.7724], ["O", 0.9113, 0.3713, 0.3116], ["H", 0.149, 0.7217, 0.2236], ["H", 0.5392, 0.8072, 0.2155], ["H", 0.7007, 0.1628, 0.2031], ["H", 0.3013, 0.415, 0.1843], ["H", 0.4291, 0.2398, 0.8936], ["H", 0.581, 0.6035, 0.8883], ["H", 0.6282, 0.8504, 0.9056], ["H", 0.2137, 0.4394, 0.9023]]}, "definitions": "The barrier for holes is the channel's valence edge less the insulator's, and that for electrons is the insulator's conduction edge less the channel's. By our own rule, the glass's valence edge passes over one filled level for every 20 anions, which in oxides usually puts it 0.2 to 0.7 eV under the highest, and with nitrogen can put it further. Its conduction edge passes over up to as many empty levels that are spread over fewer than ten atoms.", "run_times": ["r²SCAN and HSE06 on the channel in our DFT code, 2 runs (3 to 12 atoms): 8 to 30 s each on 16 vCPUs (AMD EPYC, Intel Xeon).", "melt, quench and vibrations of the glass with PET-MAD, 6 runs (129 atoms): 3,215 to 3,412 s each on 4 vCPUs (AMD EPYC).", "r²SCAN relaxation of the glass in our DFT code, 6 runs (129 atoms): 93 to 545 s each on 16 vCPUs (AMD EPYC, Intel Xeon).", "levels of the glass in our DFT code, once with HSE06 and twice with dielectric-dependent PBE0, 6 runs (129 atoms): 276 to 616 s each on 16 vCPUs (AMD EPYC, Intel Xeon).", "melt and quench of the film with PET-MAD, 16 runs (154 atoms): 995 to 3,412 s each on 4 vCPUs (AMD EPYC, Intel Xeon).", "relaxation of the sheet on the film with PET-MAD and D3, 16 runs (190 atoms): 307 to 845 s each on 4 vCPUs (AMD EPYC, Intel Xeon).", "r²SCAN+rVV10 relaxation of the stack in our DFT code, 16 runs (190 atoms): 71 to 178 s each on 16 vCPUs (AMD EPYC, Intel Xeon)."]}